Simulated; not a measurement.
{"formula": "Ca3MoN4", "space_group": "Pmn2_1", "property": "electric field gradients and quadrupole couplings", "method": {"name": "r²SCAN", "program": "dft", "known_error": "In our tests on 74 crystals, 83 quadrupole couplings of various elements lay typically 10% from the measured ones, and within 25% four times in five, though small ones can be far off."}, "notes": ["The gradients are for atoms at rest. Vzz is the tensor's principal value of largest size. A coupling is the size of eQVzz/h, for the isotope's tabulated quadrupole moment Q (Stone, IAEA, INDC(NDS)-0833, 2021). A site's number counts its element's sites in the structure's order.", "The remaining notes are on the crystal's structure and ground state.", "The gap in r²SCAN is typically 20 to 30% too narrow, by our tests."], "caution": "Some of these results are doubtful; see the notes after them.", "structure": {"cell": {"a": 7.644, "b": 6.61, "c": 5.173}, "sites": [["Ca", "2a", 0, 0.1512, 0], ["Ca", "4b", 0.2436, 0.3276, 0.5], ["Mo", "2a", 0, 0.8241, 0.4552], ["N", "2a", 0, 0.1041, 0.5291], ["N", "2a", 0, 0.8205, 0.1031], ["N", "4b", 0.2113, 0.6876, 0.5335]], "relaxed_in": "r²SCAN", "starting_structure": "a calculated one from the Open Quantum Materials Database"}, "values": {"sites": {"Ca1": {"Vzz_1e21_V_per_m2": 0.74, "asymmetry": 0.48, "isotope": "43Ca", "quadrupole_coupling_size_MHz": 0.732, "highest_NQR_line_MHz": 0.153}, "Ca2": {"Vzz_1e21_V_per_m2": -1.46, "asymmetry": 0.89, "isotope": "43Ca", "quadrupole_coupling_size_MHz": 1.44, "highest_NQR_line_MHz": 0.282}, "Mo": {"Vzz_1e21_V_per_m2": 11.3, "asymmetry": 0.24, "isotope": "95Mo", "quadrupole_coupling_size_MHz": 6.0, "highest_NQR_line_MHz": 1.78}, "N1": {"Vzz_1e21_V_per_m2": 1.04, "asymmetry": 0.19, "Vzz_axis": "at 77° to its shortest bond (to Mo)", "isotope": "14N", "quadrupole_coupling_size_MHz": 0.513, "highest_NQR_line_MHz": 0.409}, "N2": {"Vzz_1e21_V_per_m2": -0.53, "asymmetry": 0.36, "Vzz_axis": "along a", "isotope": "14N", "quadrupole_coupling_size_MHz": 0.264, "highest_NQR_line_MHz": 0.222}, "N3": {"Vzz_1e21_V_per_m2": 0.91, "asymmetry": 0.78, "Vzz_axis": "at 64° to its shortest bond (to Mo)", "isotope": "14N", "quadrupole_coupling_size_MHz": 0.451, "highest_NQR_line_MHz": 0.426}}}, "ground_state": {"method": "r²SCAN", "program": "dft", "energy_above_hull_meV_per_atom": 0, "magnetic_order": "none"}, "notes_on_the_results": {"notes": ["By Löwdin's projections, N1's p orbital along the axis of Vzz holds 1.41 electrons, and the two across it 1.42 each on average; N2's p orbital along the axis of Vzz holds 1.41 electrons, and the two across it 1.37 each on average; N3's p orbital along the axis of Vzz holds 1.41 electrons, and the two across it 1.43 each on average. These counts move charge from anions to cations, so they compare only between sites with like neighbours, and to about 0.03 electron. In our tests an imbalance of under 0.2 electron followed the gradient poorly.", "Where the asymmetry is near 1, Vzz's sign and axis say little."]}, "run_times": {"this_property": ["r²SCAN single point with electric field gradients (16 atoms, 144 k-points): 37 s on 4 vCPUs (AMD EPYC).", "r²SCAN single point (16 atoms, 144 k-points): 37 s on 4 vCPUs (AMD EPYC).", "Together these used 4.9 vCPU-minutes."]}}